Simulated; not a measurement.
{"formula": "AcAg3Sc4O12", "space_group": "Im-3", "property": "Bader charges", "method": {"name": "r²SCAN, with Bader's analysis of the density", "program": "our DFT code", "known_error": "In our tests on over 100 crystals, our DFT code's and VASP's mean charges of an element differed by 0.01 e in the median, and by about 0.3 e at most, in perchlorates, where our DFT code's match a calculation with all the electrons."}, "notes": ["A Bader charge is not an oxidation state: in a salt it's usually smaller, and in an alloy it also counts how the atoms share the space.", "Our own script averages the atoms' charges, and gives any maximum of the density on a bond between two like atoms of a non-metal or metalloid to those atoms.", "The values leave out spin–orbit coupling.", "The remaining notes are on the crystal's structure and ground state.", "In our tests on oxides and fluorides of Cu or Ag that is beyond divalent, the gap in r²SCAN was typically 45 to 65% narrower than HSE06's, which may itself be too wide."], "structure": {"cell": {"a": 7.869}, "sites": [["Ag", "6b", 0, 0.5, 0.5], ["Sc", "8c", 0.25, 0.25, 0.25], ["Ac", "2a", 0, 0, 0], ["O", "24g", 0, 0.1692, 0.3048]], "relaxed_in": "r²SCAN", "starting_structure": "a calculated one from the Alexandria database"}, "values": {"mean_charges_e": {"Ag": 1.19, "Sc": 2.11, "Ac": 2.26, "O": -1.19}, "mean_basin_volumes_Å3": {"Ag": 14.3, "Sc": 8.2, "Ac": 19.0, "O": 12.4}}, "ground_state": {"method": "r²SCAN", "program": "our DFT code", "energy_above_hull_meV_per_atom": 20, "magnetic_order": "none"}, "run_times": {"this_property": ["Our DFT code, r²SCAN single point with Bader charges (20 atoms, 6×6×6 k-mesh): 11 s on 4 vCPUs (AMD EPYC)."]}}